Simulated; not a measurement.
{"formula": "Zr2NiP", "space_group": "Amm2", "property": "optical response and colour of a metal", "method": {"name": "r²SCAN", "program": "dft", "known_error": "In our tests on 21 metals, its reflectance near 633 nm missed the measured one by 4 percentage points in the median, but by 19 to 28 in copper, TiN and AuAl₂, and in an earlier test by 38 in VN."}, "notes": ["The spectrum is that of independent particles, without local fields or spin–orbit coupling. The free electrons' damping isn't calculated, but taken as 0.1 eV. The transitions between bands are smeared by 0.1 eV, and their lifetimes, which would smooth peaks and dips, are left out.", "A reflectance is a flat surface's at normal incidence, and the colour is that of its mirror reflection in daylight. They and ε are means over polarisations. The film is free-standing and has that mean ε, and the sunlight is AM1.5G. The sphere is far smaller than the wavelength, and a value for a range is a mean over photon energy. The dip is the lowest clear local minimum from 390 to 750 nm, and its place is only rough.", "The lowest plasmon is taken as the first energy at which ε₁ rises through zero with an ε₂ under 2, or under 5 if that zero is sharp. The strongest peak of energy loss can lie far higher. Over 8 eV ε₁ often grazes zero, so the plasmon can be many eV wide, and another zero could have counted. Its energy hasn't been tested against measurement."], "caution": "The crystal's structure or ground state is in some doubt; see the notes after the results.", "values": {"unscreened_plasma_energy_of_free_electrons_eV": 3.25, "least_unscreened_plasma_energy_over_polarisations_eV": 2.5, "polarisation_of_plasmon_and_onset": "along a", "lowest_plasmon_eV": 17.87, "interband_onset_eV": null, "reflectance_percent": {"450 nm": 46, "550 nm": 56, "633 nm": 51, "650 nm": 50}, "permittivity_at_633_nm": {"ε1": 6.3, "ε2": 21}, "dip_in_reflectance": {"wavelength_nm": 700, "reflectance_percent": 49}, "interband_ε2": {"0.5 eV": 39, "0.75 eV": 42, "1 eV": 35, "1.25 eV": 20, "1.5 eV": 22, "2 eV": 22, "3 eV": 11, "5 eV": 10}, "colour_CIELAB": {"L*": 78, "a*": -5, "b*": 8, "C*": 9}, "sunlight_absorbed_by_an_opaque_piece_percent": 47, "daylight_through_a_10_nm_film_percent": 22, "width_of_hyperbolic_range_eV": 0.0, "absorption_of_a_small_sphere_in_water_um2_per_um3": {"400 to 700 nm": 15, "700 to 1350 nm": 5.5}, "mean_interband_ε2_from_800_to_2500_nm": 31}, "structure": {"cell": {"a": 3.668, "b": 3.671, "c": 9.917}, "sites": [["Zr", "2a", 0, 0, 0], ["Zr", "2b", 0.5, 0, 0.2941], ["Ni", "2a", 0, 0, 0.715], ["P", "2b", 0.5, 0, 0.5753]], "relaxed_in": "r²SCAN", "starting_structure": "a calculated one from the Alexandria database"}, "ground_state": {"method": "r²SCAN", "program": "dft", "energy_above_hull_meV_per_atom": 17, "magnetic_order": "none"}, "notes_on_the_results": {"notes": ["The free electrons' plasma energy is 3.25 eV (4.0 along a, 3.1 along b and 2.5 along c). The plasmon is given for light polarised along a, where the crystal conducts best. That polarisation's ε₁ first rises through zero at 0.58 eV, but with an ε₂ of 35 that is too damped to count as a plasmon. The lowest zero that is sharp, or has little loss, is the plasmon at 17.87 eV.", "Up to 8 eV, the mean ε₂ of the transitions between bands has a local peak of 47 at 0.8 eV. For light polarised along a, the ε₂ of the transitions between bands is already over 1 at 0.3 eV, the lowest energy that is looked at, so no onset is given. A clear window, in which it stays under 1 just above the plasmon, is looked for only where the plasmon lies under 5 eV.", "At 633 nm, depending on the polarisation, it reflects 55% along a, 51% along b and 47% along c, a contrast of 7 points by the unrounded values.", "The absorption of a small sphere of it in water has no strong, clear peak between 0.5 and 5 eV, but rises to 42 μm² per μm³ by 5 eV. The sphere's plasmon needs ε₁ near −3.5 and a small ε₂.", "From 5.52 eV to 7.06 eV, ε₁ is negative for one polarisation and positive for another, and that is the widest of several such stretches. But to count as hyperbolic it has to be larger in size than ε₂ in both, and no such range is 0.05 eV wide. Within that stretch it comes nearest at 6.48 eV, where ε is −2.3 + 6.4i along a, −1.2 + 7.7i along b and 1.1 + 7.9i along c.", "The remaining notes are on the crystal's structure and ground state.", "The crystal lies 17 meV per atom above another structure of this formula, one from the Materials Project in space group P2_1/m."]}, "run_times": {"this_property": ["r²SCAN single point with independent-particle optics (4 atoms, 864 k-points, 61 bands, k·p interpolation between the k-points): 52 s on 4 vCPUs (AMD EPYC)."]}}